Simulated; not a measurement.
{"formula": "Mg2ZnMoO6", "space_group": "R3", "property": "Raman spectrum", "method": {"name": "harmonic modes at Γ, from force constants, Born charges and Raman tensors by perturbation theory in r²SCAN, with Placzek's formula for a powder's areas at 532 nm and 300 K, off resonance", "program": "The DFT code, with our own scripts for the modes, their symmetries and their areas", "known_error": "In our tests on 40 insulators, half of 110 measured Raman lines were met within 1.4%, and nine in ten within 7%; the line of largest area was the one that is measured strongest in 8 of 10 crystals (whose spectra we took from memory), and no efficiency was set against a measured one."}, "notes": ["Strongest means of largest area. Widths aren't calculated, and a narrow line may stand taller.", "Only a few kinds of bond are examined in naming a mode's motion, so it may also stretch others.", "Stability away from Γ wasn't calculated.", "The remaining notes are on the crystal's structure and ground state.", "The gap in r²SCAN is typically 20 to 30% too narrow, by our tests."], "caution": "Some of these results are doubtful; see the notes after them.", "values": {"lines_allowed_by_symmetry": 18, "strongest_line_cm-1": 87, "strongest_line_percent_of_area": 39, "strongest_line_efficiency_1e-9_per_cm_per_sr": 830, "total_efficiency_1e-9_per_cm_per_sr": 2100, "lines": [{"frequency_cm-1": 87, "symmetry": "A", "area_percent_of_strongest": 100, "kinetic_energy_and_motion": "Zn 75%, O 18%"}, {"frequency_cm-1": 186, "symmetry": "E", "area_percent_of_strongest": 6, "kinetic_energy_and_motion": "O 47%, Zn 39%"}, {"frequency_cm-1": 222, "symmetry": "A", "area_percent_of_strongest": 23, "kinetic_energy_and_motion": "Mg 72%, Mo 24%"}, {"frequency_cm-1": 225, "symmetry": "E", "area_percent_of_strongest": 25, "kinetic_energy_and_motion": "O 39%, Mo 33%, Mg 19%"}, {"frequency_cm-1": 282, "symmetry": "E", "area_percent_of_strongest": 6, "kinetic_energy_and_motion": "Mg 46%, O 38%, Zn 16%"}, {"frequency_cm-1": 304, "symmetry": "A", "area_percent_of_strongest": 4, "kinetic_energy_and_motion": "O 77%, Mg 18%"}, {"frequency_cm-1": 309, "symmetry": "E", "area_percent_of_strongest": 8, "kinetic_energy_and_motion": "O 67%, Mg 32%"}, {"frequency_cm-1": 361, "symmetry": "E", "area_percent_of_strongest": 7, "kinetic_energy_and_motion": "O 51%, Mg 38%"}, {"frequency_cm-1": 372, "symmetry": "A", "area_percent_of_strongest": 5, "kinetic_energy_and_motion": "O 75%, Mg 17%"}, {"frequency_cm-1": 385, "symmetry": "A", "area_percent_of_strongest": 14, "kinetic_energy_and_motion": "Mg 62%, O 23%"}, {"frequency_cm-1": 424, "symmetry": "E", "area_percent_of_strongest": 4, "kinetic_energy_and_motion": "O 71%, Mg 24%"}, {"frequency_cm-1": 451, "symmetry": "A", "area_percent_of_strongest": 1, "kinetic_energy_and_motion": "O 89%"}, {"frequency_cm-1": 459, "symmetry": "E", "area_percent_of_strongest": 7, "kinetic_energy_and_motion": "O 79%, Mg 20%"}, {"frequency_cm-1": 545, "symmetry": "A", "area_percent_of_strongest": "<1", "kinetic_energy_and_motion": "O 92%"}, {"frequency_cm-1": 610, "symmetry": "E", "area_percent_of_strongest": 2, "kinetic_energy_and_motion": "O 93%; stretches Zn–O"}, {"frequency_cm-1": 617, "symmetry": "A", "area_percent_of_strongest": "<1", "kinetic_energy_and_motion": "O 94%; stretches Mo–O and Zn–O"}, {"frequency_cm-1": 712, "symmetry": "E", "area_percent_of_strongest": 14, "kinetic_energy_and_motion": "O 83%, Mo 16%; stretches Mo–O"}, {"frequency_cm-1": 812, "symmetry": "A", "area_percent_of_strongest": 28, "kinetic_energy_and_motion": "O 98%; stretches Mo–O"}], "optical_modes_by_where_symmetry_allows_them": {"Raman and infrared": "9A + 9E"}, "mean_electronic_permittivity": 4.31}, "structure": {"cell": {"a": 5.165, "c": 14.15}, "sites": [["Mg", "3a", 0, 0, 0], ["Mg", "3a", 0, 0, 0.4951], ["Zn", "3a", 0, 0, 0.7503], ["Mo", "3a", 0, 0, 0.2918], ["O", "9b", 0.021, 0.3426, 0.9049], ["O", "9b", 0.0477, 0.6746, 0.0602]], "relaxed_in": "r²SCAN", "starting_structure": "a calculated one from the Alexandria database"}, "ground_state": {"method": "r²SCAN", "program": "dft", "energy_above_hull_meV_per_atom": 47, "magnetic_order": "none"}, "notes_on_the_results": {"notes": ["For the three strongest lines, the sites with at least 15% of the kinetic energy are: Zn (75%) in the A line at 87 cm⁻¹; O1 (87%) in the A line at 812 cm⁻¹; Mo (33%), O1 (26%) and Mg2 (18%) in the E line at 225 cm⁻¹. An element's sites are numbered in the structure's order.", "With a least direct gap of only 2.64 eV in r²SCAN, the Raman strengths are rough, and in our test a gap of 1.2 eV gave ZnO the wrong strongest line. They grow fast as a gap narrows, so any error in the gap shows in them, and a laser of 2.33 eV that is near the real gap, or above it, gives other strengths, by resonance.", "Polar modes are given at their transverse frequencies, with only the Raman area that is scattered within about 15 cm⁻¹ of those. Their longitudinal and oblique waves scatter at other frequencies, up to 844 cm⁻¹, and are left out of the lines, the total and the shares."]}, "run_times": {"this_property": ["r²SCAN DFPT Γ-point phonons, permittivity and Born charges with their ground state (10 atoms, 162 k-points, further k-points of its own for the field's response): 41 s on 16 vCPUs (Intel Xeon).", "r²SCAN DFPT Raman tensors and χ⁽²⁾ with their ground state (10 atoms, 5×5×5 k-mesh, further k-points of its own for the field's response): 31 s on 16 vCPUs (AMD EPYC).", "Together these used 19 vCPU-minutes."]}}